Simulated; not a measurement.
{"formula": "CaAg2CoF6", "space_group": "P2_1/c", "property": "band gap and magnetic moments under pressure", "method": {"name": "r²SCAN+U (U = 2.3 eV on Co), from cells of slightly less and more volume with the shape and atoms relaxed, at 0 K", "program": "dft", "known_error": "In our tests of r²SCAN on nine mostly stiff crystals without moments, the gap's dE/d ln V was on average 1.0 eV from the measured one and its dE/dP 7 meV per GPa, though a soft crystal's error per GPa can be many times that, and those tests say nothing of a magnet's slopes."}, "notes": ["The remaining notes are on the crystal's structure and ground state.", "In our tests on five chlorides and bromides, the gap in r²SCAN with a U was up to 1.5 eV too narrow. We have tested no fluoride, whose gap may be several eV too narrow.", "r²SCAN+U can choose the wrong magnetic order, or give one to a crystal that really has none."], "caution": "Some of these results are doubtful; see the notes after them.", "structure": {"cell": {"a": 5.751, "b": 5.867, "c": 9.953, "beta": 124.86}, "sites": [["Ag", "4e", 0.2677, 0.0496, 0.751], ["Ca", "2a", 0, 0, 0], ["Co", "2d", 0.5, 0, 0.5], ["F", "4e", 0.1528, 0.0417, 0.263], ["F", "4e", 0.2765, 0.6956, 0.0585], ["F", "4e", 0.3673, 0.2187, 0.0594]], "relaxed_in": "r²SCAN+U (U = 2.3 eV on Co)", "starting_structure": "a calculated one from the Alexandria database"}, "values": {"gap_slope_with_pressure_meV_per_GPa": 1.7, "gap_slope_with_log_volume_eV": -0.14, "least_direct_gap_slope_with_log_volume_eV": -0.25, "log_moment_slope_with_log_volume": -0.01, "hydrostatic_bulk_modulus_GPa": 82.7}, "ground_state": {"method": "r²SCAN+U", "program": "dft", "energy_above_hull_meV_per_atom": 36, "band_gap_eV": 2.21, "magnetic_order": "ferromagnetic", "kind_of_order_is_decided_in_this_method": false}, "notes_on_the_results": {"notes": ["With 2% less and more volume (steps of 0.02 in ln V), and the shape and atoms relaxed, in the same magnetic order, the pressure changes by +1.73 and −1.58 GPa, which is a bulk modulus of 82.7 GPa. Each 1% of volume changes a by 0.30%, b by 0.32% and c by 0.34%, and the angles too.", "The r²SCAN+U gap changes by +3 meV when squeezed and by −2 meV when stretched, so dE/d ln V is −0.14 eV and dE/dP is 1.7 meV per GPa.", "The least direct gap changes by +6 meV when squeezed and by −4 meV when stretched, so its dE/d ln V is −0.25 eV and its dE/dP is 3.0 meV per GPa.", "The integral of the spin density's size, which is 0.30 μB per atom, changes by +0.01% when squeezed and by −0.01% when stretched, so d ln m/d ln V is −0.01. The net moment doesn't change.", "A slope of under 1 eV in the volume is within the method's error, so even its sign is unsure.", "The remaining notes are on the crystal's structure and ground state.", "The magnetic order is undecided, since the lowest states are too close to rank with confidence."]}, "run_times": {"this_property": ["r²SCAN+U relaxation in a fixed cell, 7 runs (20 atoms, 150 k-points, spin-polarised): from 27 s (1 step) to 57 s (4 steps) on 16 vCPUs (AMD EPYC), summing to 5.0 min.", "r²SCAN+U single point with band energies, 3 runs (20 atoms, 150 k-points, bands at 60 k-points, spin-polarised): 25 to 26 s each on 16 vCPUs (AMD EPYC), summing to 77 s.", "Together these used 1.7 vCPU-hours."]}}